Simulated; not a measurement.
{"material": "amorphous Ga₀.₅Si₀.₅O₁.₅N₀.₁₇ on GaN", "family": "amorphous insulators on GaN and silicon carbide", "design": {"channel": "GaN", "host": "Si", "guest": "Ga", "share": 0.5, "nitrogen": 0.1}, "what": "one cell of amorphous Ga₀.₅Si₀.₅O₁.₅N₀.₁₇", "formula": "Ga23N7O70Si23", "method": "Quenched from the melt with the learned potential PET-MAD, which also gave the vibrations, and relaxed with its cell in r²SCAN (our DFT code). The gap with vibrations is from one snapshot, so its difference from the gap at rest is noisy. A gap is at Γ. It passes over one filled level for every 20 anions, and up to as many empty ones that are spread over fewer than ten atoms. The optical permittivity is from r²SCAN in VASP.", "check_against_measurements": {"summary": "Barriers for holes were compared with 18 photoemission values from three groups, mostly of simple oxides on GaN. A change of insulator within one group's values was 0.63 eV off, against 1.03 eV for predicting no change, but among the metal oxides alone it was hardly better than predicting no change. Barriers for electrons failed the same check (1.6 eV off, no better than no change), and oxynitrides, the interface's own dipole and the other properties are unchecked.", "properties": {"barrier for holes": {"bar": "missed, with an error in a change of 0.63 eV, where 0.5 was allowed and predicting no change gives 1.03", "least_change_taken_as_resolved": "0.65 eV"}}, "failed": {"barrier for electrons": "an error in a change of 1.63 eV, against a bar of 0.50 and 1.60 for predicting no change"}}, "known_limit": "Against 12 measured cases on GaN and SiC, ten of this method's conduction edges were within about 0.8 eV, as often high as low. MgO's was about 3 eV too low, and that of an oxide of Al and Ti 1.5 eV too high. So a change in the barrier for electrons between insulators was no better than predicting none.", "caveats": ["By our own rule, a cell is partly crystallised if its cations' strongest Bragg peak is over half a perfect crystal's. Glassy ones have 0.15 to 0.4 of it, and some lie between.", "The hybrid's gaps of these glasses can miss those of real films by about 2 eV either way. Silica's is 9.9 eV against a measured 8.9 (Afanas'ev and Stesmans, 2000), and MgO's barriers on GaN are 2.3 eV for holes and 0.1 for electrons, against a measured 1.2 and 2.8 (Supardan and colleagues, 2019)."], "quench_ps": 14.7, "partly_crystallised": false, "density_g_cm3": 3.21, "optical_permittivity_zz": 2.575, "gap_ev": {"r2scan": 3.398, "hse06": 4.416, "dielectric_dependent_pbe0": 6.443, "dielectric_dependent_pbe0_with_vibrations": 6.205}, "cations": {"Ga": {"anions_around": 4.391, "median_bond_angstrom": 1.907}, "Si": {"anions_around": 4.0, "median_bond_angstrom": 1.626}}, "largest_force_left_ev_angstrom": 0.025, "structure_from_learned_potential": {"lattice_angstrom": [[12.166, 0.0, 0.0], [0.0, 12.166, 0.0], [0.0, 0.0, 12.166]], "sites_fractional": [["O", 0.0789, 0.2702, 0.0941], ["O", 0.0477, 0.7841, 0.5115], ["N", 0.4849, 0.5159, 0.193], ["O", 0.4191, 0.446, 0.7837], ["Ga", 0.6154, 0.419, 0.531], ["O", 0.4596, 0.4042, 0.5616], ["Ga", 0.3689, 0.3788, 0.4327], ["O", 0.5134, 0.1127, 0.5788], ["Ga", 0.2202, 0.2233, 0.8213], ["O", 0.3553, 0.6899, 0.2337], ["O", 0.0165, 0.2155, 0.2888], ["O", 0.0054, 0.6203, 0.1109], ["Si", 0.425, 0.8472, 0.5257], ["N", 0.9393, 0.0707, 0.9439], ["Ga", 0.8552, 0.7805, 0.8134], ["N", 0.0864, 0.1451, 0.548], ["Ga", 0.7381, 0.279, 0.209], ["Ga", 0.2982, 0.4695, 0.8722], ["Ga", 0.2894, 0.8924, 0.7278], ["Ga", 0.223, 0.2312, 0.5521], ["Si", 0.1117, 0.0443, 0.6484], ["O", 0.7768, 0.4519, 0.5099], ["Si", 0.1007, 0.3372, 0.9815], ["Si", 0.8935, 0.4889, 0.5749], ["O", 0.4643, 0.0295, 0.9952], ["Ga", 0.2594, 0.766, 0.3151], ["Si", 0.7796, 0.9935, 0.4458], ["O", 0.1655, 0.7891, 0.6988], ["Ga", 0.0654, 0.6448, 0.4704], ["O", 0.5892, 0.0765, 0.1702], ["O", 0.6874, 0.1856, 0.3174], ["Si", 0.612, 0.0756, 0.2996], ["O", 0.6214, 0.5605, 0.982], ["O", 0.3161, 0.7013, 0.8364], ["O", 0.9465, 0.7484, 0.7014], ["O", 0.8572, 0.2173, 0.1321], ["Si", 0.6807, 0.788, 0.5328], ["Ga", 0.2965, 0.6169, 0.4863], ["O", 0.3861, 0.9664, 0.482], ["O", 0.3444, 0.7633, 0.4528], ["O", 0.725, 0.7972, 0.2361], ["O", 0.9977, 0.406, 0.6179], ["Si", 0.5373, 0.4049, 0.2578], ["Si", 0.3269, 0.6955, 0.969], ["N", 0.7372, 0.0991, 0.5214], ["O", 0.5911, 0.5181, 0.658], ["O", 0.6887, 0.9776, 0.3445], ["O", 0.9458, 0.5589, 0.4744], ["O", 0.2595, 0.9874, 0.0565], ["O", 0.7177, 0.699, 0.4396], ["O", 0.7566, 0.5889, 0.2637], ["Ga", 0.4925, 0.5824, 0.0546], ["Si", 0.1998, 0.88, 0.1065], ["O", 0.0578, 0.2546, 0.8854], ["O", 0.3964, 0.8257, 0.6516], ["O", 0.8425, 0.5342, 0.6862], ["O", 0.3702, 0.5924, 0.6281], ["O", 0.2294, 0.3789, 0.4911], ["N", 0.2178, 0.757, 0.0345], ["Si", 0.6401, 0.1451, 0.6054], ["O", 0.8134, 0.3404, 0.3257], ["Si", 0.9517, 0.5061, 0.0733], ["Si", 0.7335, 0.8401, 0.1105], ["Si", 0.6867, 0.6935, 0.3095], ["O", 0.7605, 0.7303, 0.0408], ["Si", 0.9774, 0.279, 0.1816], ["O", 0.9086, 0.2505, 0.4906], ["Ga", 0.1598, 0.4353, 0.6427], ["O", 0.6584, 0.2787, 0.5638], ["O", 0.2377, 0.0095, 0.6457], ["N", 0.6814, 0.0902, 0.9734], ["O", 0.7624, 0.6558, 0.8479], ["O", 0.8332, 0.5263, 0.0156], ["O", 0.393, 0.5419, 0.3952], ["O", 0.5556, 0.8289, 0.5061], ["O", 0.1814, 0.648, 0.3754], ["O", 0.3039, 0.1402, 0.9043], ["Ga", 0.9547, 0.9266, 0.9927], ["Ga", 0.9802, 0.2498, 0.6227], ["Ga", 0.066, 0.7278, 0.0294], ["Si", 0.4533, 0.4932, 0.6665], ["O", 0.2271, 0.3491, 0.9369], ["O", 0.8313, 0.9348, 0.0917], ["O", 0.0982, 0.0915, 0.7773], ["Ga", 0.2396, 0.6523, 0.7187], ["Si", 0.0413, 0.8144, 0.6393], ["O", 0.1686, 0.5844, 0.5786], ["Ga", 0.7651, 0.2359, 0.4479], ["O", 0.6132, 0.4413, 0.3746], ["O", 0.3411, 0.1873, 0.473], ["Ga", 0.9892, 0.139, 0.4166], ["O", 0.6175, 0.3482, 0.1681], ["O", 0.0353, 0.4516, 0.9817], ["O", 0.7873, 0.9095, 0.8301], ["Ga", 0.713, 0.034, 0.8337], ["Si", 0.5841, 0.0218, 0.0485], ["O", 0.4469, 0.7225, 0.0185], ["Ga", 0.7136, 0.6035, 0.7099], ["O", 0.9004, 0.0211, 0.3959], ["N", 0.2027, 0.2935, 0.6911], ["Si", 0.7399, 0.6152, 0.9775], ["O", 0.3373, 0.555, 0.989], ["O", 0.498, 0.0935, 0.3608], ["O", 0.0632, 0.8824, 0.0903], ["O", 0.6894, 0.7368, 0.6534], ["Si", 0.9901, 0.1455, 0.8408], ["O", 0.6575, 0.1234, 0.7334], ["O", 0.9637, 0.7894, 0.9276], ["O", 0.5541, 0.6833, 0.3135], ["Ga", 0.8187, 0.0952, 0.037], ["O", 0.7714, 0.8842, 0.5207], ["O", 0.3258, 0.9259, 0.8639], ["Si", 0.4326, 0.0902, 0.4755], ["Ga", 0.7706, 0.4788, 0.3576], ["O", 0.2145, 0.8813, 0.2391], ["O", 0.9439, 0.4113, 0.1708], ["O", 0.912, 0.191, 0.7434], ["Si", 0.445, 0.611, 0.2851], ["O", 0.62, 0.8937, 0.0684], ["O", 0.0228, 0.9466, 0.6456], ["O", 0.4433, 0.33, 0.3153], ["O", 0.1897, 0.5187, 0.7754], ["Si", 0.3379, 0.0217, 0.9522]]}, "structure_after_r2scan": {"lattice_angstrom": [[11.836, -0.099, -0.183], [-0.099, 12.432, 0.477], [-0.183, 0.477, 12.213]], "sites_fractional": [["O", 0.0919, 0.2665, 0.1031], ["O", 0.0461, 0.7994, 0.5117], ["N", 0.4844, 0.518, 0.1951], ["O", 0.4189, 0.4414, 0.7808], ["Ga", 0.6215, 0.4104, 0.5388], ["O", 0.4618, 0.403, 0.5643], ["Ga", 0.3674, 0.3891, 0.4338], ["O", 0.5185, 0.0973, 0.5965], ["Ga", 0.2185, 0.2317, 0.8213], ["O", 0.3499, 0.686, 0.2185], ["O", 0.0266, 0.2167, 0.3014], ["O", 0.0357, 0.6022, 0.086], ["Si", 0.4116, 0.8468, 0.5184], ["N", 0.91, 0.0675, 0.93], ["Ga", 0.8358, 0.7795, 0.7998], ["N", 0.0934, 0.1415, 0.5574], ["Ga", 0.7409, 0.2793, 0.2109], ["Ga", 0.3009, 0.4732, 0.8667], ["Ga", 0.289, 0.8726, 0.7414], ["Ga", 0.2241, 0.2352, 0.5588], ["Si", 0.1097, 0.0378, 0.6593], ["O", 0.7791, 0.451, 0.513], ["Si", 0.1035, 0.327, 0.9825], ["Si", 0.8938, 0.5009, 0.5756], ["O", 0.4584, 0.0364, 0.0069], ["Ga", 0.261, 0.7725, 0.287], ["Si", 0.7813, 0.9935, 0.4626], ["O", 0.1482, 0.7803, 0.7094], ["Ga", 0.0603, 0.6691, 0.4639], ["O", 0.5759, 0.0612, 0.1862], ["O", 0.7029, 0.173, 0.3152], ["Si", 0.6111, 0.0728, 0.3116], ["O", 0.6189, 0.5517, 0.9873], ["O", 0.323, 0.7181, 0.8209], ["O", 0.9229, 0.7518, 0.6882], ["O", 0.865, 0.2177, 0.1392], ["Si", 0.6761, 0.7901, 0.5454], ["Ga", 0.2972, 0.6284, 0.4711], ["O", 0.3797, 0.971, 0.488], ["O", 0.3509, 0.7713, 0.4266], ["O", 0.7258, 0.799, 0.244], ["O", 0.0008, 0.4197, 0.6095], ["Si", 0.5332, 0.4034, 0.2627], ["Si", 0.3315, 0.7025, 0.9549], ["N", 0.7417, 0.0959, 0.5322], ["O", 0.5992, 0.5085, 0.6605], ["O", 0.6831, 0.9724, 0.3657], ["O", 0.938, 0.5826, 0.4766], ["O", 0.2398, 0.9935, 0.0044], ["O", 0.7098, 0.7086, 0.4541], ["O", 0.7602, 0.5996, 0.2839], ["Ga", 0.4903, 0.5814, 0.0532], ["Si", 0.1955, 0.8839, 0.0698], ["O", 0.0704, 0.2317, 0.9015], ["O", 0.3527, 0.8009, 0.6301], ["O", 0.8456, 0.5338, 0.6883], ["O", 0.3806, 0.5906, 0.6152], ["O", 0.2289, 0.3828, 0.4954], ["N", 0.2213, 0.7654, 0.008], ["Si", 0.6482, 0.138, 0.6178], ["O", 0.8108, 0.3425, 0.3275], ["Si", 0.9626, 0.4965, 0.0656], ["Si", 0.728, 0.8333, 0.1141], ["Si", 0.6865, 0.697, 0.3238], ["O", 0.7461, 0.7251, 0.0488], ["Si", 0.9896, 0.2768, 0.1884], ["O", 0.9172, 0.2527, 0.4967], ["Ga", 0.161, 0.4471, 0.6338], ["O", 0.6602, 0.2695, 0.5638], ["O", 0.2353, 0.996, 0.6651], ["N", 0.6835, 0.0916, 0.9934], ["O", 0.7593, 0.6496, 0.8539], ["O", 0.8346, 0.5282, 0.0283], ["O", 0.3839, 0.544, 0.3896], ["O", 0.5472, 0.8318, 0.5224], ["O", 0.1711, 0.6701, 0.3627], ["O", 0.3261, 0.1437, 0.8662], ["Ga", 0.9251, 0.9123, 0.9673], ["Ga", 0.002, 0.2616, 0.6272], ["Ga", 0.0675, 0.7264, 0.0057], ["Si", 0.458, 0.4894, 0.6627], ["O", 0.23, 0.3494, 0.9326], ["O", 0.8328, 0.9219, 0.0919], ["O", 0.0889, 0.0836, 0.7823], ["Ga", 0.251, 0.6628, 0.6977], ["Si", 0.0299, 0.8168, 0.6392], ["O", 0.1731, 0.5979, 0.5648], ["Ga", 0.77, 0.2316, 0.453], ["O", 0.6102, 0.4351, 0.3783], ["O", 0.346, 0.1895, 0.4917], ["Ga", 0.9927, 0.1409, 0.4319], ["O", 0.6114, 0.3465, 0.178], ["O", 0.0231, 0.4304, 0.9703], ["O", 0.7886, 0.9043, 0.8529], ["Ga", 0.7378, 0.0443, 0.8597], ["Si", 0.5808, 0.0208, 0.0628], ["O", 0.4545, 0.7214, 0.01], ["Ga", 0.7161, 0.5954, 0.7179], ["O", 0.902, 0.025, 0.409], ["N", 0.1737, 0.2974, 0.6881], ["Si", 0.7373, 0.6142, 0.9854], ["O", 0.3355, 0.5624, 0.9751], ["O", 0.5042, 0.1064, 0.3779], ["O", 0.056, 0.8752, 0.0605], ["O", 0.6852, 0.7324, 0.6682], ["Si", 0.9865, 0.1448, 0.8393], ["O", 0.6752, 0.1213, 0.746], ["O", 0.9522, 0.7784, 0.9128], ["O", 0.5509, 0.6798, 0.3169], ["Ga", 0.8263, 0.0915, 0.0577], ["O", 0.7722, 0.8834, 0.5417], ["O", 0.3687, 0.9307, 0.8501], ["Si", 0.4343, 0.0916, 0.4899], ["Ga", 0.7684, 0.4741, 0.359], ["O", 0.2295, 0.8877, 0.199], ["O", 0.9589, 0.4061, 0.1719], ["O", 0.9173, 0.2126, 0.7441], ["Si", 0.4423, 0.61, 0.2781], ["O", 0.6121, 0.8927, 0.0758], ["O", 0.0134, 0.9453, 0.6509], ["O", 0.4306, 0.3345, 0.3197], ["O", 0.1987, 0.5267, 0.7606], ["Si", 0.3482, 0.026, 0.9277]]}, "run_times": ["r²SCAN and HSE06 on the channel's crystal in our DFT code (4 atoms): 11 s on 16 vCPUs (Intel Xeon).", "melt, quench and vibrations of the glass with PET-MAD, 6 runs (123 atoms): 1,172 to 3,433 s each on 4 vCPUs (AMD EPYC, Intel Xeon).", "r²SCAN relaxation of the glass in our DFT code, 6 runs (123 atoms): 211 to 495 s each on 16 vCPUs (AMD EPYC, Intel Xeon).", "levels of the glass in our DFT code, once with HSE06 and twice with dielectric-dependent PBE0, 6 runs (123 atoms): 395 to 811 s each on 16 vCPUs (AMD EPYC, Intel Xeon).", "melt and quench of the insulator on the channel with PET-MAD, 10 runs (305 atoms): 1,363 to 1,988 s each on 16 vCPUs (AMD EPYC).", "r²SCAN relaxation of the stack in our DFT code, 10 runs (395 atoms): 344 to 1,067 s each on 16 vCPUs (Intel Xeon)."]}